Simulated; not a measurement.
{"formula": "ErPtF7", "space_group": "P2_1/c", "property": "band gap under pressure", "method": {"name": "r²SCAN, from cells of slightly less and more volume with the shape and atoms relaxed, at 0 K", "program": "our DFT code", "known_error": "In our tests of r²SCAN on nine mostly stiff crystals without moments, the gap's dE/d ln V was on average 1.0 eV from the measured one and its dE/dP 7 meV per GPa, though a soft crystal's error per GPa can be many times that; none of those tests used our PAW files with 4f in the core."}, "notes": ["With 4f held in the core, the band edges are those of the other electrons, and the real crystal may have a 4f level between them.", "The slopes leave out spin–orbit coupling, which can change them.", "The remaining notes are on the crystal's structure and ground state.", "Er is calculated as trivalent, with its 4f electrons held in the core, so their moment and levels are left out. Its PAW file is pslibrary's, regenerated with an added f projector that was set by agreement with VASP.", "The gap in r²SCAN is usually too narrow, but the 4f levels that are left out, above all Pr's and Tb's, can really lie inside a wide gap, and make the real one narrower still.", "With spin–orbit coupling a gap in r²SCAN is usually too narrow, so it needn't be nearer the real one than the gap without.", "The ground state's values with spin–orbit coupling are our DFT code's without it, plus the changes that VASP finds in r²SCAN, since our DFT code can't add it with our PAW files that hold 4f electrons in the core."], "caution": "Some of these results are doubtful; see the notes after them.", "values": {"gap_slope_with_pressure_meV_per_GPa": null, "gap_slope_with_log_volume_eV": null, "least_direct_gap_slope_with_log_volume_eV": -2.33, "hydrostatic_bulk_modulus_GPa": 59.3}, "structure": {"cell": {"a": 8.696, "b": 5.405, "c": 11.763, "beta": 117.58}, "sites": [["Er", "4e", 0.186, 0.2389, 0.2641], ["Pt", "4e", 0.2714, 0.7417, 0.0424], ["F", "4e", 0.0208, 0.7464, 0.9488], ["F", "4e", 0.0333, 0.5923, 0.7318], ["F", "4e", 0.2547, 0.5528, 0.1764], ["F", "4e", 0.2742, 0.0642, 0.4567], ["F", "4e", 0.2765, 0.0387, 0.1361], ["F", "4e", 0.2944, 0.563, 0.4131], ["F", "4e", 0.4779, 0.2246, 0.3598]], "relaxed_in": "r²SCAN", "starting_structure": "a calculated one from the Materials Project"}, "ground_state": {"method": "r²SCAN", "program": "our DFT code", "energy_above_hull_meV_per_atom": 0, "band_gap_eV": 2.92, "band_gap_with_spin_orbit_eV": 2.73, "magnetic_order_without_4f_moments": "none"}, "notes_on_the_results": {"notes": ["With 2% less and more volume (steps of 0.02 in ln V), and the shape and atoms relaxed, the pressure changes by +1.22 and −1.15 GPa, which is a bulk modulus of 59.3 GPa. Each 1% of volume changes a by 0.30%, b by 0.58% and c by 0.12%, and the angles too.", "The r²SCAN gap changes by +37 meV when squeezed and by −54 meV when stretched. Those make no single slope, as the bottom of the conduction bands moves to another k-point when stretched. The squeezed side alone gives a dE/d ln V of −1.83 eV and the stretched side −2.70, and neither counts as a result.", "The least direct gap changes by +47 meV when squeezed and by −46 meV when stretched, so its dE/d ln V is −2.33 eV and its dE/dP is 39.2 meV per GPa.", "The remaining notes are on the crystal's structure and ground state.", "The ground state's band edges weren't searched for again with spin–orbit coupling, so its gap with that may be too wide."]}, "run_times": {"this_property": ["Our DFT code, r²SCAN relaxation in a fixed cell, 7 runs (36 atoms, 96 k-points): from 41 s (3 steps) to 3.0 min (5 steps) on 16 vCPUs (Intel Xeon), summing to 10 min.", "Our DFT code, r²SCAN single point with band energies, 3 runs (36 atoms, 24 k-points): from 14 s to 24 s (both of those: bands at 37 k-points) on 16 vCPUs (Intel Xeon), summing to 58 s.", "Together these used 3.0 vCPU-hours."]}}